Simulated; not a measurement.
{"step": "Ti(N(CH3)2)3(Cp)* → Ti(CH3NCH2)(N(CH3)2)2(Cp)* + H*", "covered_by": "CH3*, 14 in the cell, or 7.7 a nm²", "abbreviations": {"Cp": "cyclopentadienyl, C5H5"}, "face": "C54-TiSi₂(111)", "about": "Part of a network of reactions for the thermal atomic layer deposition of TiSi2 on itself. The slab was cut from the crystal at rev-vdW-DF2's lattice (a = 4.805, b = 8.267, c = 8.541 Å), and is 6.9 Å thick, with its lowest 42% of atoms held and Si outermost. In rev-vdW-DF2 it had the lowest surface energy of 26 endings of 9 low-index faces that aren't polar, each in its smallest cell, at chemical potentials midway between those of the film's equilibria with its two neighbouring solids. In rev-vdW-DF2's tests of this slab with Cl, CO and an adatom, a finer k-mesh than the energies' moved an energy of adsorption by up to 0.01 eV (1.1%), a wider cell (where the site was the same) by 0.006 eV (0.5%), and more held layers by 0.04 eV (3.5%), where the percentages are of those energies' mean size. The film is taken to be this form of the crystal, though it may grow in another, or be amorphous.", "method": "Plane-wave PAW DFT in our DFT code. rev-vdW-DF2 made the structures and vibrations, from starts that learned potentials proposed, and r²SCAN+rVV10, optB88-vdW and RPBE are single points on those structures. optB88-vdW is close kin to rev-vdW-DF2, so their agreement shows little. RPBE has no dispersion, so it binds large fragments too weakly, to the slab and to each other. A star marks what is adsorbed. Energies are electronic, with no zero-point energy unless they say so. PET-MAD ran with D3 dispersion. The slab is Ti32Si64, with its lowest 40 atoms held, in a cell of 1.82 nm² by 30 Å, with a dipole correction. Its k-mesh is 2×2 shifted for structures and 2×2 shifted for energies, which are extrapolated from a Gaussian smearing of 0.2 eV. Each energy had a search for lower electronic states. rev-vdW-DF2's also tested for a magnet, and the other methods have spin only where it found one. In a bond or a structure the slab's atoms are marked (s) and the layer's (l), and z is from the slab's highest atom under the layer alone. Atoms count as bonded within 1.22 times the sum of their covalent radii plus 0.1 Å, and hollows of different stacking aren't told apart. Wavenumbers are with the slab held still, so by the reduced mass the stretch of a bond to one of its atoms is too low, by up to about half where that atom is much the lighter. The layer is held still too, so the stretch of a heavy atom's bond to one of its light atoms can be several times too low. The layer's copies are spectators, and whatever the equation names is added to them. Every structure has that same count, which stay whole on the slab but are arranged anew, and its energy is taken against the layer alone, as its own search arranged it, which needn't be the lowest way. What is added can squeeze the spectators into the rest of a small cell, which can cost more than on a wide face at this coverage. Only a metal atom that is added, bare or in a complex, may bond to spectators, and not if one of its ligands is their like. Any other bond to one counts as another species, and so as another step. Whether such a layer would form, or last at a process's temperature, isn't tested here. Each reactant and product is at its lowest found, in a cell of its own with the whole layer. But Ti(N(CH3)2)3(Cp)* was sought by landing the free molecule, so a lower form may lie behind a barrier. A path may pass through such a form, and the values still count from the given one.", "the_layer_alone_in_rev-vdW-DF2": {"copies_by_their_bonds": {"C to 1 Si": 12, "C to 1 Si; H to 1 Ti": 2}, "it_rebuilds_the_face": "It moves atoms of the slab by up to about 0.9 Å."}, "search": "The learned potential PET-MAD began 18 scans and 40 guesses with the bonds half made, tried tops in 112 further arrangements of the spectators, and refined the lowest.", "known_errors": ["Against 15 barriers of small molecules on Ru, Rh, Ir and NiAl, derived from measurements (three are those of functionals that match molecular beams, one of them RPBE), the mean absolute error was 0.41 eV (46% of the mean size) in rev-vdW-DF2, 0.50 (55%) in r²SCAN+rVV10, 0.35 (39%) in optB88-vdW and 0.16 (18%) in RPBE. On average rev-vdW-DF2 put the 7 from the gas 0.56 eV (77%) too low, the 5 splittings on the surface 0.29 eV (31%) too low and the 3 recombinations 0.28 eV (22%) too high. In rev-vdW-DF2, 29 differences between them of over 0.2 eV (0.87 on average) were 58% off, and 86% had the right sign. So rev-vdW-DF2 missed our pass mark (0.2 eV and 25%, with differences under 50% off and 85% right in sign). RPBE met it. Trends between faces are barely tested. No measured case had a halogen, a precursor or a large ligand, or was on Mo or a silicide.", "In all 26 whole reactions that were checked against tabulated enthalpies (of metal halides, carbonyls and RuO₄), all four methods put the way from the gaseous precursor to the film too far uphill, by a mean 1.6 to 1.9 eV a molecule (47% to 57% of the mean size). Their spread doesn't show this error, and how it's shared among the steps is unknown.", "That check is of clean faces. Among spectators only two values were checked, water's binding among O on Ru and CO's barrier to burning among O on Rh (with 0.44 of a layer, against the measured 0.5), and the mean absolute error was 0.18 eV (20% of the mean size) in rev-vdW-DF2, 0.33 (37%) in r²SCAN+rVV10, 0.18 (21%) in optB88-vdW and 0.27 (30%) in RPBE. These are too few for a pass.", "A lower arrangement may exist. A fragment that is no step's reactant has seldom had such a start.", "Of 161 random states and tops on covered faces, a search twice as long from another seed found one lower by over 0.1 eV for 29 (18%), by 1.12 eV at most, and only a higher one for 25. It found one for 1 of the 2 that had none.", "In 14 random cases with no spin in the narrower cells, VASP's r²SCAN+rVV10 gave the saddles' heights over their two ends within 0.008 eV of this program's on average (1.0% of their mean size), and 0.04 eV at worst."], "outcome": "Its barrier is unknown, which doesn't show that the step is slow. At the top that was found, a spectator had reacted or been pushed off, or an atom of the slab had left its site. That may mean that the layer leaves it no room or reacts with it, or only that the search failed.", "notes": ["Ti(N(CH3)2)3(Cp)* is bound differently on the clean face (N to 1 Si), so the two faces' values are of unlike states."], "doubts": ["Some of these results are doubtful; see the notes after them."], "notes_on_the_results": {"doubts": ["Ti(N(CH3)2)3(Cp)*, with the layer, moves an atom of the slab by about 0.87 Å, so it doesn't simply lie on the face as that was cut.", "In rev-vdW-DF2 1 of 4 starts of Ti(N(CH3)2)3(Cp)* didn't stay as they were. The lowest of those moved an atom of the surface by 1.9 Å, 0.11 eV below the given state, which may be short-lived."]}, "run_times": ["a search for a fragment's layers with the learned potential PET-MAD (224 atoms): 9,991 s on 16 vCPUs (Intel Xeon).", "anneals by molecular dynamics, and relaxations with a learned potential, and not DFT (152 atoms): 114 s on one shared H100.", "relaxations with a learned potential, and not DFT (152 atoms): 2 s on one shared H100.", "rev-vdW-DF2 relaxation of a slab in our DFT code, 4 runs (152 atoms): 168 to 230 s each on 16 vCPUs (AMD EPYC, Intel Xeon).", "rev-vdW-DF2 single point on a slab in our DFT code, with a search for lower electronic states, 4 runs (152 to 190 atoms): 41 to 846 s each on 16 vCPUs (AMD EPYC, Intel Xeon).", "a search for a fragment's poses with the learned potential PET-MAD (134 atoms): 1,696 s on 16 vCPUs (AMD EPYC).", "a search for a step's saddles with the learned potential PET-MAD, 2 runs (134 to 190 atoms): 1,994 to 3,431 s each on 16 vCPUs (AMD EPYC).", "a search for a fragment's poses among spectators with the learned potential PET-MAD (190 atoms): 2,987 s on 16 vCPUs (Intel Xeon).", "rev-vdW-DF2 search for a saddle and its ends in our DFT code, with the learned potential PET-MAD choosing the steps (190 atoms): 7,416 s on 16 vCPUs (Intel Xeon).", "r²SCAN+rVV10 single point on a slab in our DFT code, with a search for lower electronic states, 2 runs (152 to 190 atoms): 154 to 257 s each on 16 vCPUs (AMD EPYC, Intel Xeon).", "optB88-vdW single point on a slab in our DFT code, with a search for lower electronic states, 2 runs (152 to 190 atoms): 92 to 95 s each on 16 vCPUs (Intel Xeon).", "RPBE single point on a slab in our DFT code, with a search for lower electronic states, 2 runs (152 to 190 atoms): 64 to 78 s each on 16 vCPUs (Intel Xeon).", "rev-vdW-DF2 force constants of an adsorbate by finite differences in our DFT code, 6 runs (190 atoms): 1,519 to 2,544 s each on 16 vCPUs (AMD EPYC, Intel Xeon).", "a run of our DFT code that needed more memory (190 atoms): 3,909 s on 16 vCPUs (Intel Xeon).", "rev-vdW-DF2 force constants of an adsorbate by finite differences in our DFT code (190 atoms): 1,307 s on 32 vCPUs (Intel Xeon)."]}